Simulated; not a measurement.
{"material": "amorphous SiO₂/largely crystalline HfO₂ with an oxide layer of 75% Al and 25% Lu", "family": "dipole layers between amorphous silica and largely crystalline hafnia", "design": {"dopant": "Al", "codopant": "Lu", "share": 25}, "added_cations_1e14_per_cm2": {"Al": 5.44, "Lu": 1.81}, "method": "Learned potentials made this structure. NEP89 quenched the two films, and PET-MAD relaxed them, and then, with every mass set to 25 u, melted the middle of the stack at 5000 K, held it at 3200 K for 4.5 ps, cooled it to 1400 K in 9 ps and then to 100 K, and relaxed it. r²SCAN at 500 eV (PAW, Γ point, dipole correction) then relaxed it for up to 12 steps, towards 0.12 eV/Å. Atoms tagged 0 stayed where the potentials put them, and those tagged 2 moved as one body. The undoped stacks' and crystalline oxides' values were calculated beforehand in the DFT code, with the same PAW files. A threshold shift is the vacuum step of a blank, which is the same stack with a layer of HfO₂, less this stack's.", "check_against_measurements": "This method missed its check: for six elements, differences between mean shifts were 0.32 V off, where 0.25 was allowed and predicting no change gives 0.44. That supports a large change's direction, and not its size. The other quantities are unchecked. Measured with Al alone, in other stacks: +40 mV for each 10¹⁴/cm² (Suarez-Segovia et al., IEEE Electron Device Letters), and +0.12 V for 0.56 nm of its oxide (Zheng et al., IEEE Transactions on Electron Devices, 2022). No measured shift was compared for Lu.", "limits": "There is no silicon channel, gate metal or fixed charge, and the layer was put at the interface by hand. The potentials have no explicit long-range electrostatics. PET-MAD's energies favour large dipoles more than r²SCAN's do, so it probably exaggerates differences between layers. The slab's free faces can set its gap. The melt's height is fixed by an assumed volume for each oxide, which the added thickness mostly repeats.", "note": "This is one small glass. Its step scatters from glass to glass by 0.6 to 1.2 V, depending on the layer, so only the mean of many is a prediction. A state's shares are as the DFT code divides it among the atoms, and another division would give other shares.", "zero_of_the_shifts": "The blank only adds HfO₂ to HfO₂, which should shift nothing, yet its vacuum step lies 0.26 ± 0.05 V from that of the stack with no layer, for an unknown cause. So the zero of these shifts is unsure by about that much, and those from the blank were mostly more negative than the measured ones. This layer's mean shift is negative from the blank and positive from the stack with no layer, so the calculation doesn't show which way it moves a threshold.", "threshold_shift_of_all_cells_V": {"mean": -0.041, "standard_error": 0.077, "cells": 127, "mean_from_the_stack_with_no_layer": 0.223}, "r2SCAN": {"vacuum_step_hafnia_less_silica_eV": -0.706, "slab_gap_eV": 4.074, "highest_filled_state_shares": {"O": 0.96, "Si": 0.0, "Hf": 0.03, "Al": 0.0, "Lu": 0.01}, "lowest_empty_state_shares": {"O": 0.66, "Si": 0.14, "Hf": 0.1, "Al": 0.06, "Lu": 0.04}, "threshold_shift_V": -0.865, "largest_force_left_eV_per_angstrom": 0.438, "dopants": {"Al": {"effective_coordination_number": 4.28, "oxygen_bond_angstrom": 1.809, "share_of_its_oxygens_on_Si": 0.5, "share_of_its_oxygens_on_Hf": 0.55}, "Lu": {"effective_coordination_number": 4.76, "oxygen_bond_angstrom": 2.168, "share_of_its_oxygens_on_Si": 0.5, "share_of_its_oxygens_on_Hf": 0.4}}, "Si_O_Si_bridges": 40, "oxygens_on_one_Si": 16, "O_O_bonds": 0}, "structure_from_the_learned_potentials": {"cell_angstrom": [10.5, 10.5, 28.0], "elements": "O Si Si O O Si Si O O Si O O O O O O Si Si O O O O O Si O O O O O Si O O Si Si Si O O O O O Si O Si O O Si O Si O O O O O O Si Si Si O Si O Si O O O O O Si Si Si O O O O O O O Hf O O Hf Hf O Hf O Hf O O Hf O O O Hf O O Hf O Hf O O Hf O O O O Hf O O O Hf Hf O O O Hf O Hf O Hf O O O Hf O Hf O Hf O O O Hf O O Hf O O Hf O Hf O O O Hf O O O Al Al Al O Lu Al O Al O O O O O O Al O Lu O O", "tags": "01110110100100100000110011110000010110001101001101000110001101001101100012212112121121211212222111121122221221122221211121122112121112212211212211111111111111111111", "positions_angstrom": [[3.617, 1.126, 7.15], [7.044, 2.542, 13.787], [0.087, 0.193, 11.76], [7.555, 0.93, 9.785], [2.63, 7.328, 5.324], [7.078, 6.58, 11.472], [6.575, 1.112, 11.07], [6.095, 4.151, 5.561], [6.609, 7.806, 12.448], [1.507, 3.139, 5.946], [9.418, 0.23, 5.778], [2.11, 8.206, 9.849], [2.141, 4.634, 5.708], [0.182, 6.115, 5.77], [6.28, 3.256, 9.959], [10.441, 2.784, 5.614], [6.279, 2.517, 5.751], [1.749, 6.162, 6.1], [7.219, 9.412, 6.629], [8.988, 1.961, 7.7], [5.01, 1.411, 10.911], [9.419, 9.714, 12.345], [2.459, 2.173, 5.05], [8.832, 9.543, 6.73], [7.049, 5.04, 11.989], [4.434, 8.616, 10.735], [8.515, 6.828, 10.77], [2.483, 7.305, 12.287], [9.32, 8.074, 6.334], [2.61, 7.685, 8.419], [4.846, 8.746, 6.091], [6.202, 2.205, 7.35], [6.778, 5.261, 6.551], [5.079, 8.601, 15.639], [9.443, 6.507, 6.706], [10.077, 0.894, 10.303], [8.687, 4.305, 10.101], [1.699, 2.822, 7.541], [9.465, 6.393, 8.337], [7.808, 2.2, 5.299], [2.63, 8.711, 11.355], [5.879, 6.443, 10.402], [3.26, 8.761, 5.867], [0.42, 5.586, 10.494], [5.09, 1.649, 5.034], [9.194, 1.832, 6.076], [2.83, 1.72, 9.679], [3.571, 2.265, 11.061], [9.324, 9.931, 8.229], [0.331, 1.305, 12.984], [3.969, 6.852, 8.733], [2.619, 8.9, 7.345], [6.53, 4.688, 8.051], [9.35, 0.781, 17.19], [7.395, 3.866, 10.952], [3.077, 2.262, 8.178], [6.088, 8.315, 6.997], [6.265, 6.781, 6.506], [9.478, 5.792, 9.879], [2.943, 1.721, 12.42], [3.602, 1.123, 5.52], [7.465, 3.978, 14.211], [8.343, 5.433, 6.207], [1.749, 6.509, 7.707], [3.936, 9.644, 16.095], [1.454, 9.844, 11.535], [5.746, 3.326, 8.428], [9.038, 0.852, 9.011], [5.065, 7.555, 9.638], [5.972, 8.356, 8.629], [3.092, 10.142, 5.017], [4.138, 3.494, 8.278], [6.098, 8.189, 16.85], [0.326, 7.869, 20.96], [0.374, 9.62, 22.914], [9.122, 9.602, 15.273], [1.74, 9.618, 21.439], [6.356, 6.197, 19.256], [6.806, 9.561, 19.157], [6.989, 2.611, 21.458], [10.382, 7.693, 18.913], [5.578, 0.866, 20.97], [0.064, 0.934, 18.848], [1.614, 0.696, 17.371], [9.581, 4.362, 22.55], [9.055, 7.817, 17.235], [8.433, 9.616, 22.98], [8.524, 4.985, 15.629], [1.535, 2.742, 19.023], [8.1, 4.361, 21.171], [9.689, 4.833, 17.182], [6.989, 6.112, 21.458], [3.176, 9.616, 22.974], [8.435, 6.116, 22.98], [1.74, 2.617, 21.437], [3.64, 7.284, 17.976], [5.385, 7.932, 18.803], [1.673, 2.326, 15.285], [4.317, 7.525, 14.699], [6.992, 9.613, 21.453], [9.797, 3.385, 15.159], [3.48, 3.877, 11.084], [5.619, 2.612, 22.93], [5.574, 4.361, 20.971], [1.739, 6.118, 21.439], [2.855, 7.869, 21.156], [9.354, 6.12, 19.484], [8.104, 7.863, 21.166], [9.579, 7.864, 22.549], [5.926, 4.377, 18.517], [6.965, 4.625, 16.879], [5.575, 7.857, 20.971], [8.434, 2.611, 22.983], [9.581, 0.865, 22.548], [5.62, 6.11, 22.93], [8.103, 9.01, 13.642], [0.324, 4.367, 20.958], [5.571, 0.825, 18.739], [7.294, 2.45, 12.004], [1.119, 7.962, 17.215], [0.376, 2.618, 22.915], [2.561, 2.622, 17.286], [6.508, 2.575, 19.27], [4.322, 4.366, 22.552], [5.618, 9.614, 22.921], [10.241, 4.396, 18.969], [1.46, 5.961, 19.148], [2.858, 0.866, 21.153], [8.523, 7.257, 14.395], [4.322, 7.865, 22.552], [4.282, 1.799, 17.623], [9.484, 2.571, 19.191], [2.586, 9.366, 17.674], [2.853, 4.37, 21.156], [0.375, 6.116, 22.916], [8.203, 9.628, 17.488], [0.328, 0.871, 20.958], [4.324, 0.864, 22.55], [1.374, 8.587, 14.59], [9.462, 9.602, 19.064], [8.106, 0.864, 21.163], [10.353, 7.774, 15.54], [3.177, 2.617, 22.966], [3.177, 6.119, 22.971], [3.97, 4.449, 18.144], [0.875, 4.296, 15.178], [6.276, 0.708, 15.247], [1.761, 2.323, 13.487], [6.601, 10.325, 12.057], [2.017, 5.224, 11.734], [2.88, 8.172, 13.901], [5.592, 1.995, 14.261], [5.315, 9.127, 12.295], [3.626, 9.369, 12.768], [7.888, 1.248, 14.401], [1.491, 9.526, 19.369], [0.061, 5.885, 15.013], [4.238, 9.708, 18.871], [6.1, 9.514, 14.561], [2.733, 5.719, 17.903], [1.976, 4.588, 16.624], [10.006, 1.281, 15.236], [6.592, 0.478, 16.935], [1.531, 4.104, 13.447]]}, "structure_after_r2SCAN": {"cell_angstrom": [10.5, 10.5, 28.0], "elements": "O Si Si O O Si Si O O Si O O O O O O Si Si O O O O O Si O O O O O Si O O Si Si Si O O O O O Si O Si O O Si O Si O O O O O O Si Si Si O Si O Si O O O O O Si Si Si O O O O O O O Hf O O Hf Hf O Hf O Hf O O Hf O O O Hf O O Hf O Hf O O Hf O O O O Hf O O O Hf Hf O O O Hf O Hf O Hf O O O Hf O Hf O Hf O O O Hf O O Hf O O Hf O Hf O O O Hf O O O Al Al Al O Lu Al O Al O O O O O O Al O Lu O O", "tags": "01110110100100100000110011110000010110001101001101000110001101001101100012212112121121211212222111121122221221122221211121122112121112212211212211111111111111111111", "positions_angstrom": [[3.617, 1.126, 7.15], [6.957, 2.507, 13.716], [0.174, 0.16, 11.598], [7.605, 0.929, 9.749], [2.63, 7.328, 5.324], [7.102, 6.499, 11.39], [6.603, 1.073, 11.009], [6.095, 4.151, 5.561], [6.612, 7.729, 12.323], [1.507, 3.139, 5.946], [9.418, 0.23, 5.778], [2.118, 8.185, 9.841], [2.141, 4.634, 5.708], [0.182, 6.115, 5.77], [6.311, 3.214, 9.934], [10.441, 2.784, 5.614], [6.279, 2.517, 5.751], [1.749, 6.162, 6.1], [7.219, 9.412, 6.629], [8.988, 1.961, 7.7], [5.038, 1.354, 10.849], [9.515, 9.64, 12.091], [2.459, 2.173, 5.05], [8.832, 9.543, 6.73], [7.085, 4.979, 11.94], [4.473, 8.56, 10.726], [8.55, 6.778, 10.736], [2.527, 7.29, 12.236], [9.32, 8.074, 6.334], [2.61, 7.685, 8.419], [4.846, 8.746, 6.091], [6.202, 2.205, 7.35], [6.778, 5.261, 6.551], [5.212, 8.366, 15.366], [9.443, 6.507, 6.706], [10.163, 0.933, 10.202], [8.733, 4.252, 10.063], [1.699, 2.822, 7.541], [9.465, 6.393, 8.337], [7.808, 2.2, 5.299], [2.703, 8.698, 11.323], [5.923, 6.356, 10.3], [3.26, 8.761, 5.867], [0.468, 5.55, 10.45], [5.09, 1.649, 5.034], [9.194, 1.832, 6.076], [2.836, 1.688, 9.66], [3.61, 2.214, 11.032], [9.324, 9.931, 8.229], [0.361, 1.24, 12.834], [3.969, 6.852, 8.733], [2.619, 8.9, 7.345], [6.53, 4.688, 8.051], [9.469, 0.593, 16.919], [7.442, 3.809, 10.911], [3.077, 2.262, 8.178], [6.088, 8.315, 6.997], [6.265, 6.781, 6.506], [9.518, 5.748, 9.857], [2.989, 1.655, 12.381], [3.602, 1.123, 5.52], [7.231, 3.962, 14.197], [8.343, 5.433, 6.207], [1.749, 6.509, 7.707], [4.031, 9.399, 15.765], [1.566, 9.871, 11.433], [5.746, 3.326, 8.428], [9.07, 0.861, 8.981], [5.091, 7.512, 9.625], [5.972, 8.356, 8.629], [3.092, 10.142, 5.017], [4.138, 3.494, 8.278], [6.25, 7.959, 16.541], [0.481, 7.6, 20.627], [0.53, 9.352, 22.582], [9.101, 9.488, 15.002], [1.896, 9.35, 21.107], [6.514, 5.964, 18.957], [6.935, 9.305, 18.85], [7.144, 2.343, 21.126], [10.525, 7.454, 18.582], [5.733, 0.598, 20.637], [0.207, 0.677, 18.532], [1.808, 0.483, 17.126], [9.736, 4.094, 22.218], [9.152, 7.586, 16.899], [8.588, 9.348, 22.647], [8.683, 4.72, 15.378], [1.696, 2.523, 18.76], [8.256, 4.093, 20.839], [10.229, 4.027, 16.66], [7.144, 5.844, 21.125], [3.331, 9.348, 22.642], [8.59, 5.847, 22.647], [1.895, 2.349, 21.104], [3.792, 7.066, 17.655], [5.527, 7.687, 18.505], [1.549, 2.225, 15.168], [4.442, 7.296, 14.435], [7.148, 9.345, 21.121], [9.718, 3.284, 14.449], [3.549, 3.821, 11.049], [5.774, 2.343, 22.598], [5.729, 4.093, 20.639], [1.894, 5.85, 21.107], [3.01, 7.6, 20.823], [9.481, 5.808, 18.921], [8.259, 7.595, 20.834], [9.734, 7.596, 22.217], [6.116, 4.114, 18.318], [7.392, 4.343, 16.829], [5.73, 7.589, 20.638], [8.589, 2.343, 22.651], [9.736, 0.597, 22.216], [5.775, 5.842, 22.598], [8.192, 8.883, 13.325], [0.479, 4.099, 20.626], [5.677, 0.576, 18.444], [7.309, 2.408, 11.955], [1.218, 7.747, 16.928], [0.532, 2.349, 22.583], [2.711, 2.449, 17.029], [6.67, 2.288, 18.985], [4.478, 4.097, 22.219], [5.774, 9.346, 22.588], [10.4, 4.079, 18.65], [1.626, 5.716, 18.841], [3.013, 0.598, 20.821], [8.708, 7.145, 13.964], [4.478, 7.596, 22.219], [4.436, 1.594, 17.311], [9.621, 2.298, 18.956], [2.698, 9.137, 17.375], [3.009, 4.102, 20.823], [0.53, 5.847, 22.584], [8.315, 9.412, 17.184], [0.484, 0.603, 20.625], [4.479, 0.596, 22.218], [1.467, 8.545, 14.462], [9.596, 9.356, 18.731], [8.261, 0.596, 20.831], [10.407, 7.656, 15.241], [3.332, 2.349, 22.634], [3.332, 5.85, 22.639], [4.18, 4.232, 17.948], [0.895, 4.129, 15.151], [6.25, 0.538, 15.016], [1.756, 2.277, 13.366], [6.667, 10.254, 11.933], [2.084, 5.191, 11.708], [2.998, 8.135, 13.836], [5.524, 1.852, 14.097], [5.371, 9.091, 12.299], [3.678, 9.361, 12.722], [7.827, 1.221, 14.288], [1.616, 9.257, 19.05], [0.131, 5.751, 14.91], [4.366, 9.46, 18.549], [6.133, 9.358, 14.277], [2.942, 5.487, 17.632], [2.311, 4.419, 16.316], [9.947, 1.21, 14.956], [6.681, 0.222, 16.662], [1.623, 4.036, 13.372]]}, "run_times": ["melt and quench of 2 cells with the learned potential PET-MAD, 64 runs (164 atoms): 2,126 to 6,002 s each on 4 vCPUs (AMD EPYC, Intel Xeon).", "r²SCAN relaxation, 128 runs (164 atoms): 113 to 1,000 s each on 16 vCPUs (AMD EPYC, Intel Xeon).", "HSE06 single point, 4 runs (164 atoms): 379 to 558 s each on 16 vCPUs (AMD EPYC)."]}